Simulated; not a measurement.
{"formula": "Na3Pu2SbSe6", "space_group": "C2/m", "property": "refractive index and optical absorption", "method": {"name": "r²SCAN+rVV10 by independent particles, moved to HSE06's gap, without excitons, local fields, phonons or spin–orbit coupling", "program": "dft", "known_error": "We have no test on magnets, and in our tests on 54 other crystals with direct gaps over 1.2 eV, it missed the refractive index measured below the gap by 3% on average."}, "notes": ["Spin–orbit coupling, which is left out, splits a partly filled f shell, and may change the gap and this spectrum markedly.", "The onsets share the error of HSE06's gap. We have no test on such magnets, and in our tests on four magnetic dioxides of actinides HSE06 missed the measured gap by 0.3 eV on average.", "Coordinates of k are in the reciprocal axes of the conventional cell.", "The remaining notes are on the crystal's structure and ground state.", "A partly filled 5f shell has several states in r²SCAN, and a calculation can end in one that is up to 0.1 eV per atom above the lowest, with another gap and another ranking of the magnetic orders.", "r²SCAN puts the filled 5f levels of plutonium too high and the empty ones too low, so the real gap may be much wider than r²SCAN's.", "r²SCAN+rVV10 can choose the wrong magnetic order, or give one to a crystal that really has none."], "caution": "Some of these results are doubtful; see the notes after them.", "values": {"refractive_index_at_long_wavelengths": 2.49, "electronic_permittivity": 6.23, "refractive_index_at_589_nm": 2.67, "refractive_index_at_589_nm_by_polarisation": {"nearly perpendicular to the ab plane": 2.46, "at 3° from a": 2.75, "along b": 2.78}, "birefringence_at_long_wavelengths": 0.233, "birefringence_at_589_nm": 0.325, "abbe_number": null, "onset_of_direct_absorption_at_1_per_μm_eV": 2.5, "onset_above_band_gap_eV": 0.19, "onset_of_direct_absorption_at_10_per_μm_eV": 3.83, "direct_absorption_at_589_nm_per_μm": 0, "efficiency_of_an_ideal_solar_cell_0.5_μm_thick_by_direct_absorption_percent": 11.5}, "structure": {"cell": {"a": 7.308, "b": 12.57, "c": 7.236, "beta": 109.55}, "sites": [["Na", "2a", 0, 0, 0], ["Na", "4g", 0, 0.3362, 0], ["Pu", "4h", 0, 0.1673, 0.5], ["Sb", "2d", 0, 0.5, 0.5], ["Se", "4i", 0.2491, 0, 0.7332], ["Se", "8j", 0.2426, 0.3354, 0.7373]], "relaxed_in": "r²SCAN+rVV10", "starting_structure": "a calculated one from the Alexandria database"}, "ground_state": {"method": "r²SCAN+rVV10", "program": "dft", "energy_above_hull_meV_per_atom": 8, "magnetic_order": "ferromagnetic", "kind_of_order_is_decided_in_this_method": false}, "notes_on_the_results": {"notes": ["Every transition is moved up by 1.72 eV, which makes the least direct gap 2.43 eV, as in HSE06. The band gap in HSE06 is 2.31 eV, and without phonons nothing is absorbed between the two. The spectrum's run in the DFT code moved the transitions up by 1.39 eV, and our own script moved them from there to HSE06's direct gap, keeping their dipoles and finding the change in ε₁ by the Kramers–Kronig relation.", "The transition across r²SCAN+rVV10's least direct gap, at a point near k = (0.21, 0, −0.05), is weak: its Kane energy 2|p|²/m is 0.02 eV, as a mean over polarisations. The first transition at that point whose mean Kane energy is 1 eV or more lies 1.58 eV higher.", "Some polarisation reaches 1 per μm at 2.45 eV, and at 2.69 eV all of them do, a spread of 0.23 eV. The first polarisation lies along a and the last nearly perpendicular to the ab plane, 87° apart.", "Up to 9 eV, the mean ε₂, smoothed by 0.1 eV, has peaks of 0.97 at 3.2 eV, 8.5 at 4.6 eV, 12 at 5.8 eV and 6.1 at 8.9 eV.", "The mean index rises by 0.2252 from 656 to 486 nm, for an Abbe number of 7.4, which doesn't count, since the crystal absorbs at or near those wavelengths.", "The mean indices, the absorption, its onsets and the efficiency are from n and k averaged over the three principal polarisations, whose permittivities are the eigenvalues of the complex tensor. The electronic permittivity is the mean of those eigenvalues in the static limit, and so needn't be the mean index squared.", "Sunlight (AM1.5G) offers 8.8 mA/cm² above the band gap of 2.31 eV, of which a film 500 nm thick on a mirror, with no reflection at its front, absorbs 6.3 by direct transitions. With only the radiative loss of a perfect absorber with that gap, a film's efficiency would be 11.5%. That is as uncertain as the absorption near the edge.", "The shift exceeds the gap that it corrects, so the strength of the absorption near the edge is uncertain. Where that absorption is strong, the index is uncertain too, even at long wavelengths. In a magnet one shift for all transitions is crude, and those within an ion's own shell, which colour many such crystals, are missing. With Pu, spin–orbit coupling could lower the edge by anything from almost nothing to about 1.2 eV, and no value from this spectrum is corrected for that. If p, d or f levels of Pu and Sb form a band edge, spin–orbit coupling mixes them, which can brighten a weak or forbidden transition, though not one that parity forbids, and can shrink the spread between polarisations. r²SCAN+rVV10 misplaces the f levels of Pu, so the transitions from or to them are unreliable.", "The HSE06 gap to which the spectrum is moved is itself unsure. Another state of the electrons lies only 1.0 meV per atom above the one that is taken, and has a gap of about 2.0 eV, so the shift hangs on a very small difference in energy.", "The remaining notes are on the crystal's structure and ground state.", "The ground state's moments on plutonium are the spins alone, without the orbital moments that spin–orbit coupling brings. The real moments on plutonium, and their order, may be quite different, or they may vanish.", "The magnetic order is undecided, since the lowest states are too close to rank with confidence.", "A run with spin–orbit coupling can settle in several states, so it was started both afresh and from the saved density of a run without the coupling. The start from the density gives the values with the coupling, since it ended 5 meV per Pu atom below the fresh start, which had a gap of 0.53 eV. These starts can't rule out a still lower state. Each run that read the density was on the DFT code, and its time includes a repeat of the run that saved it."]}, "run_times": {"this_property": ["HSE06 single point with band energies, 2 runs (12 atoms, 3×3×3 k-mesh, bands at 8 k-points, spin-polarised): 11 to 16 min each on 16 vCPUs (Intel Xeon).", "PBEsol+U single point, 3 runs (12 atoms, 8 k-points, spin-polarised): 28 s to 2.5 min each on 4 vCPUs (Intel Xeon), summing to 4.0 min.", "PBEsol+U search for the lowest filling of the orbitals (12 atoms, 8 k-points, spin-polarised, light settings): 6.5 min on 4 vCPUs (Intel Xeon).", "r²SCAN+rVV10 single point with independent-particle optics, 2 runs (12 atoms, 150 k-points, spin-polarised): 4.2 min (1 k-point for the optics, 43 empty bands) and 22 min (81 empty bands, k·p interpolation between the k-points) on 16 vCPUs (Intel Xeon).", "Together these used 15 vCPU-hours.", "Of these, the runs added for an absorption spectrum (methods run: r²SCAN+rVV10) used 7.0 vCPU-hours.", "A calculation may also rest on runs that weren't added for it."]}}